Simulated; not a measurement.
{"formula": "Cu", "space_group": "Fm-3m", "property": "sound speeds, the Debye temperature, and rough estimates of the thermal conductivity", "method": {"name": "Christoffel's equation for sound, starting from the crystal as relaxed in rev-vdW-DF2", "program": "VASP 6.6.1", "run_in": "rev-vdW-DF2", "by_quantity": ["Debye temperature, longitudinal speed of sound, transverse speed of sound: rev-vdW-DF2, from the elastic constants"], "in_general": "The elastic constants, from strained cells in the ground state's own method, give the speeds and the Debye temperature. Cahill's model gives the conductivity of a glass, and Slack's formula a rough one for the crystal, with no scattering calculated and the anharmonicity guessed from Poisson's ratio. In our test on 51 measured crystals, with r²SCAN's elastic constants, Slack's was typically off by a factor of 2.6, either way. The ground state's own program gives the stresses. Our own scripts fit the elastic constants to them, and apply the published formulas."}, "structure": {"cell": {"a": 3.608}, "sites": [["Cu", "4a", 0, 0, 0]], "relaxed_in": "rev-vdW-DF2", "starting_structure": "a measured one from the Crystallography Open Database"}, "values": {"longitudinal_sound_speed_of_a_polycrystal_in_km/s": 4.92, "shear_sound_speed_of_a_polycrystal_in_km/s": 2.41, "Debye_mean_of_the_sound_speeds_in_km/s": 2.66, "highest_sound_speed_in_any_direction_in_km/s": 5.32, "lowest_sound_speed_in_any_direction_in_km/s": 1.75, "acoustic_impedance_of_a_polycrystal_in_MRayl": 44.2, "Debye_temperature_from_the_elastic_constants_in_K": 348, "least_lattice_thermal_conductivity_at_300_K_by_Cahill's_model_in_W/(m_K)": 0.94, "lattice_thermal_conductivity_at_300_K_by_Slack's_formula_in_W/(m_K)": null}, "notes_on_the_results": {"notes": ["Sound, from the elastic constants by VASP's rev-vdW-DF2: in a polycrystal 4.92 km/s lengthwise and 2.41 in shear, from a bulk modulus of 148 GPa, a shear modulus of 52.0 GPa and a density of 8.99 g/cm³. Its acoustic impedance is 44.2 MRayl.", "The three waves' speeds in km/s are 4.53, 2.98 and 2.98 along a. Over all directions they range from 1.75 to 5.32.", "Debye temperature: 348 K, from a mean speed of 2.66 km/s, which is over the single crystal's directions and weights the slowest waves most.", "Cahill's model gives 0.94 W/(m K) at 300 K for the conductivity that its lattice would have as a glass, which is roughly the least that it could have.", "In rev-vdW-DF2 it is a metal, whose electrons carry and scatter heat, so Slack's estimate is left out."]}, "run_times": {"this_calculation": ["The learned potential PET-OMat, finite-difference Hessian to precondition DFT's relaxation, 2 runs (1 atom): 1 s each on 4 vCPUs (AMD EPYC).", "VASP, rev-vdW-DF2 relaxation in a fixed cell for the elastic constants, 2 runs (1 atom, 32×32×32 k-mesh, 1 step): 95 to 96 s each on 16 vCPUs.", "Together these used 51 vCPU-minutes."]}}